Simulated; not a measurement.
{"formula": "In2O3", "space_group": "Ia-3", "property": "point defect", "of": {"defect": "interstitial O"}, "method": {"name": "DD-RSH-CAM supercell at one k-point, with the atoms relaxed from where r²SCAN left them after a search in PBEsol, and corrected for its size, with r²SCAN's changes of energy in a larger supercell of 160 atoms", "program": "VASP 6.6.1, with our DFT code for the band gap and the permittivities, and pydefect 0.10.1 for the correction", "known_error": "This sort of defect wasn't checked systematically, but donors' levels deeper than 0.1 eV were 0.4 eV from measured ones on average, and anion vacancies' 0.2 eV; those tests had no larger supercell and no relaxation in the hybrid."}, "notes": ["Each charge's spin was chosen in PBEsol, at a k-point that splits degenerate levels, so a higher one may be the true one. Only its likeliest places were calculated, so a lower one may have been missed. Only the nearest neighbours are listed, so longer bonds may be left out.", "The remaining notes are on the crystal's structure and ground state.", "The gap of an oxide of Zn, Cd, In or tetravalent Sn in r²SCAN is often half the real one."], "caution": "Some of these results are doubtful; see the notes after them.", "structure": {"cell": {"a": 10.158}, "sites": [["In", "8a", 0, 0, 0], ["In", "24d", 0.2839, 0, 0.25], ["O", "48e", 0.0954, 0.1402, 0.6321]], "relaxed_in": "r²SCAN", "starting_structure": "a measured one from the Crystallography Open Database"}, "values": {"host_band_gap_eV": 3.7, "stable_charges": [2, 1, 0, -2], "transition_levels": [{"charges": "+2/+1", "above_valence_band_eV": 1.4, "below_conduction_band_eV": 2.3}, {"charges": "+1/0", "above_valence_band_eV": 1.87, "below_conduction_band_eV": 1.82}, {"charges": "0/-2", "above_valence_band_eV": 3.38, "below_conduction_band_eV": 0.31}], "capture_of_a_carrier": {"charge_before": 0, "captures": "hole", "zero_phonon_line_eV": 1.87, "relaxation_energy_eV": 1.45, "mean_phonon_energy_meV": 68, "huang_rhys_factor": 21.3, "classical_barrier_to_nonradiative_capture_eV": 0.03, "emission_peak_if_radiative_eV": null, "emission_width_at_300_K_eV": null}}, "ground_state": {"method": "r²SCAN", "program": "our DFT code", "energy_above_hull_meV_per_atom": 0, "magnetic_order": "none"}, "notes_on_the_results": {"notes": ["Charges from +2 to −2 were calculated, in a supercell of 80 atoms whose images lie 10.2 Å apart. There, at one mean-value k-point, away from Γ, VASP relaxed 22 defect structures with PBEsol, and then, with r²SCAN, the best at each charge that the defect held. A relaxation stops, often at its first step in the second functional, once it is predicted to gain under 4 meV more in the first or 8 meV in the second, and that gain is counted. One that runs out of steps may have up to 50 meV left. The size correction (after Kumagai and Oba) uses a static permittivity of 10.5.", "VASP then relaxed the perfect cell and five of the defect's structures in DD-RSH-CAM, on the same lattice. The perfect cell's atoms moved by up to 0.02 Å, which gained 0.05 eV, and the defect's structures were given the same moves beforehand. The valence-band top is the perfect cell's highest level, moved by r²SCAN's step from its k-point to the true top. The gap of 3.70 eV is DD-RSH-CAM's by our DFT code on r²SCAN's structure, plus the 0.01 eV by which relaxing widened it at the cell's k-point. DD-RSH-CAM's share of exact exchange falls from 100% at short range to 23% at long range, which is the inverse of the crystal's electronic permittivity, and is half way between at 0.3 Å.", "With r²SCAN, VASP also relaxed the states that are stable or nearly so in a larger supercell, of 160 atoms whose images lie 14.4 Å apart, and corrected them likewise. That changed their energies by +0.08 eV at +2, −0.01 eV at +1, −0.02 eV at 0, −0.16 eV at −1 and −0.33 eV at −2. DD-RSH-CAM wasn't run in that cell, and its energies at those charges are given the same changes. A still larger cell might move a level by up to as much again, either way.", "As the Fermi level rises through the gap, the defect's charge goes from +2 to +1, then 0, then −2. (+2/+1) lies 1.40 eV above the valence-band top and 2.30 eV below the conduction-band bottom. (+1/0) lies 1.87 eV above the valence-band top and 1.82 eV below the conduction-band bottom. (0/−2) lies 3.38 eV above the valence-band top and 0.31 eV below the conduction-band bottom. It takes more than one electron at once (negative U), and there the charge −1 lies 0.29 eV higher.", "Counting from the valence-band top, the study from r²SCAN's energies, in HSE06's gap of 2.6 eV, has (+2/+1) at 0.39 eV; (+1/0) at 1.00 eV; (0/−2) at 2.37 eV. That puts (+2/+1) 2.20 eV, (+1/0) 1.60 eV and (0/−2) 0.23 eV below HSE06's conduction-band bottom.", "At a charge of −2, it has 4 In at 2.12 to 2.21 Å and 4 O at 2.55 to 2.59 Å. At a charge of 0, it has 1 O at 1.46 Å. At a charge of +1, with one unpaired electron and 92% of the atoms' spin on two O, it has 1 O at 1.30 Å. At a charge of +2, it has 2 O at 1.40 Å.", "The defect's own relaxation in DD-RSH-CAM gained 0.26 eV at +2, 0.35 eV at +1, 0.10 eV at 0, 0.08 eV at −1 and 0.06 eV at −2.", "At a charge of 0 the defect can capture a hole from the valence-band top, which frees 1.87 eV. The atoms then move, by 2.9 amu^½ Å in mass-weighted distance, and give 1.45 eV to phonons, so the emission peaks at 0.42 eV. Of that relaxation, 0.27 eV is the correction for the cell's size, mostly for the ions' polarisation beyond it. The motion and its forces are only those within the cell. By the forces that set off that motion, the phonons' mean energy is 68 meV, and so the Huang–Rhys factor is 21. That makes the band 0.74 eV wide at half its height in the cold, and 0.80 eV at 300 K. The two states' parabolas cross 0.03 eV up, which is the classical barrier to capture without light. Any error in DD-RSH-CAM's gap passes into these energies. Stiff modes rule the phonons' mean energy, so the Huang–Rhys factor is a lower bound. By these energies so much of what the capture frees goes to phonons that it would hardly give light, so its peak and width are only for information. This hybrid's light wasn't checked against measurement.", "In the study in r²SCAN, the last hole at a charge of +2 is bound hardly more deeply, if at all, than one that traps itself in the perfect crystal, which gains 0.34 eV with its self-interaction avoided. So it may belong or pass to the host, and that charge may not be stable. In our tests on nine oxides of Zn, Cd or main-group metals, DD-RSH-CAM's gap was always wider than the measured one, by 0.7 eV on average. So this gap may be too wide, and levels may lie nearer one edge or both than is given."]}, "run_times": {"this_property": ["Our DFT code, r²SCAN DFPT permittivity and Born charges with their ground state (40 atoms, 3×3×3 k-mesh, 3×3×3 k-mesh for the density and further k-points of its own for the field's response): 66 s on 16 vCPUs (AMD EPYC).", "Our DFT code, RPA@r²SCAN dielectric matrix at one q-point with its ground state (40 atoms, 1 k-point, 2,186 empty bands, 100 eV screening cutoff): 75 s on 16 vCPUs (AMD EPYC).", "Our DFT code, DD-RSH-CAM single point (40 atoms, 3×3×3 k-mesh): 2.2 min on 16 vCPUs (AMD EPYC).", "Our DFT code, DD-RSH-CAM's screened stand-in single point with band energies (40 atoms, 3×3×3 k-mesh, bands at 4 k-points): 3.5 min on 32 vCPUs (AMD EPYC).", "Our DFT code, r²SCAN single point (40 atoms, 3×3×3 k-mesh): 7 s on 4 vCPUs (AMD EPYC).", "Our DFT code, HSE06 single point with band energies (40 atoms, 3×3×3 k-mesh, bands at 4 k-points): 1.7 min on 32 vCPUs (AMD EPYC).", "Our DFT code, r²SCAN single point with band energies (40 atoms, 32 k-points, bands at 4 k-points): 18 s on 4 vCPUs (AMD EPYC).", "Our DFT code, r²SCAN DFPT Γ-point phonons, permittivity and Born charges with their ground state (40 atoms, 3×3×3 k-mesh, 3×3×3 k-mesh for the density and further k-points of its own for the field's response): 2.6 min on 16 vCPUs (AMD EPYC).", "pydefect, finite-size charge corrections, 29 runs: 2 to 3 s each on 4 vCPUs, summing to 60 s.", "Its runs, timed or not, include those on the perfect crystal, and the semilocal search for the defect's structures."]}}